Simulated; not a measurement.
{"formula": "Pt", "space_group": "Fm-3m", "property": "vacancy", "of": {"defect": "Pt vacancy", "charge": 0}, "method": {"name": "r²SCAN supercell, relaxed in a fixed cell", "program": "dft", "known_error": "In 25 pure metals the vacancy's energy was 0.3 eV from the measured one on average and up to 1.1 eV off; no alloy or metallic compound was checked, and of magnetic compounds only two oxides, whose O vacancies were 0.3 and 0.9 eV too high."}, "notes": ["It is in a supercell of 48 atoms that repeats every 9.7 Å.", "The values leave out spin–orbit coupling."], "caution": "The crystal's structure or ground state is in some doubt; see the notes after the results.", "structure": {"cell": {"a": 3.94}, "sites": [["Pt", "4a", 0, 0, 0]], "relaxed_in": "r²SCAN", "starting_structure": "a measured one from the Crystallography Open Database"}, "values": {"formation_energy_with_its_atom_put_in_its_element_eV": 0.56, "the_same_with_no_atom_moved_eV": 0.96, "element_as": "fcc Pt (space group Fm-3m)", "change_of_net_moment_muB": 0.0}, "measured": ["The measured formation enthalpy of a vacancy is 1.35 eV, by positron annihilation (quoted from Kraftmakher's compilation).", "Measured on Pt (fcc, Fm-3m): vacancy formation energy 1.32 eV.", "Measured on Pt (fcc, Fm-3m): vacancy formation energy 1.3 eV.", "Measured on Pt (fcc, Fm-3m): vacancy formation energy 1.51 eV."], "ground_state": {"method": "r²SCAN", "program": "dft", "energy_above_hull_meV_per_atom": 0, "magnetic_order": "none"}, "notes_on_the_results": {"notes": ["Relaxing moves the nearest atoms: 12 Pt by 0.08 Å inwards on average.", "A learned potential (PET-OMat) gave DFT its first guess, and found no other low minimum by pushing the atoms around this vacancy.", "The remaining notes are on the crystal's structure and ground state.", "Learned potentials relaxed some other structures of this formula and put them higher, and DFT didn't calculate them, so one may still be lower."]}, "run_times": {"this_property": ["The learned potential PET-OMat, relaxations of a supercell with a vacancy (47 atoms, 1 defect position): 21 s on 16 vCPUs (Intel Xeon).", "r²SCAN relaxation in a fixed cell, 2 runs (3×3×3 k-mesh, 4 steps): 2.1 min (48 atoms) and 2.2 min (47 atoms) on 16 vCPUs (AMD EPYC).", "r²SCAN single point, 4 runs (47 atoms): from 32 s (3×3×3 k-mesh) to 12 min (210 k-points) on 16 vCPUs, summing to 20 min.", "r²SCAN single point, 2 runs (1 atom): 3 s (1,296 k-points) and 25 s (10,080 k-points) on 4 vCPUs (AMD EPYC).", "Together these used 6.5 vCPU-hours.", "Its runs, timed or not, include those on the perfect crystal, but not any shared ones behind its element's energy."]}}